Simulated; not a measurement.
{"formula": "LiZnPO4", "space_group": "Pna2_1", "property": "lattice thermal conductivity", "of": {"temperature_K": 300}, "method": {"name": "the phonons' Boltzmann equation with three-phonon, four-phonon and isotope scattering, and wave-like tunnelling between branches, on forces from r²SCAN", "program": "The DFT code, phono3py 4.13 and FourPhonon 1.3, with our own scripts for the force constants", "known_error": "In our test of r²SCAN near 300 K on 44 crystals that are bonded in three dimensions, it lay typically 13% above single crystals' measured values and 50% above polycrystals', and one in ten was off by a factor of 2."}, "notes": ["The crystal is taken as perfectly ordered, and any mixing of its elements on one kind of site, as in a solid solution, would usually lower the conductivity, and greatly if their masses differ widely.", "The conductivity is a mean over directions, for the perfect lattice as it is at 0 K, whether or not that survives to this temperature.", "The force constants were fitted to the forces in 70 randomly displaced supercells, with Born charges found by perturbation theory with r²SCAN.", "The strongest bonds set the cubic forces' share, which says little of a loosely held atom.", "The carriers' medians are weighted by the heat that each mode carries, and that of the free path needn't be the product of the other two. These medians follow whichever modes still carry the heat, so more scattering can raise them.", "Branches are counted from the lowest at each wavevector.", "The phonons' mesh has 189 wavevectors, and a listed mode's share of the heat is that of all its equivalent wavevectors together. The modes nearest Γ also stand for the longer waves that the mesh misses, so their shares, and those of the lowest frequencies, depend on the mesh.", "Tunnelling between branches is in the conductivity, and is left out of the shares of the heat and of the medians.", "An element's sites are numbered in the order in which the structure lists them.", "Wavevectors q are in the reciprocal axes of the conventional cell.", "The remaining notes are on the crystal's structure and ground state.", "The gap in r²SCAN is typically 20 to 30% too narrow, by our tests."], "structure": {"cell": {"a": 10.007, "b": 4.96, "c": 6.652}, "sites": [["Li", "4a", 0.1546, 0.1848, 0], ["Zn", "4a", 0.1551, 0.1851, 0.5004], ["P", "4a", 0.0935, 0.6833, 0.7502], ["O", "4a", 0.0559, 0.2433, 0.2519], ["O", "4a", 0.1143, 0.3749, 0.7492], ["O", "4a", 0.1594, 0.7988, 0.5588], ["O", "4a", 0.1603, 0.8003, 0.94]], "relaxed_in": "r²SCAN", "starting_structure": "a calculated one from the Materials Project"}, "values": {"conductivity_W_per_m_K": 7.3, "conductivity_by_axis_W_per_m_K": {"a": 6.3, "b": 8.1, "c": 7.5}, "isotopically_pure_conductivity_W_per_m_K": 7.4, "conductivity_in_100_nm_grains_W_per_m_K": 3.9, "conductivity_by_axis_within_one_100_nm_grain_W_per_m_K": {"a": 3.5, "b": 4.5, "c": 3.8}, "frequency_below_which_heat_is_carried_in_100_nm_grains_cm-1": {"50%": 65, "90%": 107}, "percent_of_heat_by_the_lowest_three_branches_in_100_nm_grains": 71, "lattice_thermal_diffusivity_mm2_per_s": 3.1, "isochoric_heat_capacity_MJ_per_m3_K": 2.34, "heat_carriers": {"median_free_path_nm": 77, "median_speed_km_per_s": 2.8, "median_lifetime_ps": 27, "percent_of_heat_capacity_that_carries_half_the_heat": 0.72}, "frequency_below_which_heat_is_carried_cm-1": {"50%": 48, "90%": 91}, "percent_of_heat_by_frequency_cm-1": {"0 to 40": 32, "40 to 60": 31, "60 to 80": 20, "80 to 100": 10, "100 to 120": 3, "over 120": 4}, "percent_of_heat_by_branch": {"1": 35, "2": 32, "3": 15, "4": 5, "5": 6, "6": 1, "7 to 84": 7}, "modes_that_carry_the_most_heat": [{"branch": 1, "at": "q = (1/3, 1/9, 1/7)", "equivalent_wavevectors": 8, "frequency_cm-1": 43, "speed_km_per_s": 2.9, "lifetime_ps": 37, "percent_of_heat": 3.7}, {"branch": 2, "at": "q = (0, 1/9, 1/7)", "equivalent_wavevectors": 4, "frequency_cm-1": 30, "speed_km_per_s": 2.8, "lifetime_ps": 76, "percent_of_heat": 3.1}, {"branch": 1, "at": "q = (0, 0, 1/7)", "equivalent_wavevectors": 2, "frequency_cm-1": 23, "speed_km_per_s": 3.2, "lifetime_ps": 110, "percent_of_heat": 3.1}, {"branch": 2, "at": "q = (0, 0, 1/7)", "equivalent_wavevectors": 2, "frequency_cm-1": 24, "speed_km_per_s": 3.4, "lifetime_ps": 100, "percent_of_heat": 3.1}, {"branch": 2, "at": "q = (0, 1/9, 0)", "equivalent_wavevectors": 2, "frequency_cm-1": 25, "speed_km_per_s": 3.3, "lifetime_ps": 98, "percent_of_heat": 3.0}, {"branch": 3, "at": "q = (0, 0, 1/7)", "equivalent_wavevectors": 2, "frequency_cm-1": 37, "speed_km_per_s": 4.7, "lifetime_ps": 51, "percent_of_heat": 3.0}, {"branch": 3, "at": "q = (0, 1/9, 0)", "equivalent_wavevectors": 2, "frequency_cm-1": 42, "speed_km_per_s": 5.5, "lifetime_ps": 35, "percent_of_heat": 3.0}, {"branch": 3, "at": "q = (0, 1/9, 1/7)", "equivalent_wavevectors": 4, "frequency_cm-1": 56, "speed_km_per_s": 4.9, "lifetime_ps": 24, "percent_of_heat": 2.9}], "heat_capacity_weighted_anharmonic_linewidth_percent_of_frequency": 1.8, "cubic_forces_at_classical_thermal_displacements_percent_of_harmonic": 14, "four_phonon_percent_of_heat_carrying_phonons_scattering": 12, "tunnelling_percent_of_conductivity": 3}, "ground_state": {"method": "r²SCAN", "program": "dft", "energy_above_hull_meV_per_atom": 0, "magnetic_order": "none"}, "notes_on_the_results": {"notes": ["The conductivity would be 14% higher without four-phonon scattering, and unchanged in the relaxation-time approximation.", "Our own correction for the longest sound waves, which phono3py's mesh samples poorly, gives 17% of the conductivity.", "The grains' walls are taken to scatter every phonon. The conductivity in grains includes 0.25 W/(m K) of tunnelling, which was calculated again with the walls' scattering added to the modes' widths. The values by axis within one grain include tunnelling.", "Tunnelling isn't calculated again for the mean values without four-phonon scattering and with one isotope of each element, but is held at 0.24 W/(m K).", "By the fitted force constants, the lowest optical mode at Γ is 73 cm⁻¹, moving the atoms mostly along b, with 50% of its kinetic energy on Zn, 33% on O (11% on O4 and 11% on O2) and 13% on P; and the lowest mode of the waves that double the cell, at q = (1/2, 0, 0), is 43 cm⁻¹, moving the atoms mostly along b, with 42% of its kinetic energy on Zn, 37% on O and 18% on P. A mode can be low because its atoms are heavy, so these shares needn't show which atom is held most loosely.", "A separate calculation of its harmonic spectrum, by frozen waves, found no imaginary mode at its own wavevectors."]}, "run_times": {"this_property": ["Drawing of randomly displaced supercells: 3 s on 4 vCPUs (Intel Xeon).", "r²SCAN single point, 74 runs: from 5 s (140 atoms, 1 k-point) to 30 s (140 atoms, 4 k-points) on 16 vCPUs, summing to 16 min.", "r²SCAN DFPT permittivity and Born charges with their ground state (28 atoms, 36 k-points, further k-points of its own for the field's response): 20 s on 16 vCPUs (AMD EPYC).", "phono3py and FourPhonon, phonon Boltzmann transport with three-phonon scattering and randomly sampled four-phonon processes, after a fit of force constants to given forces (28 atoms, 189 three-phonon q-points): 6.3 min on 16 vCPUs (Intel Xeon).", "Together these used 6.1 vCPU-hours."]}}